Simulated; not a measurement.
{"formula": "YAl3C3", "space_group": "P6_3/mmc", "property": "surface energy and band edges", "of": {"face": "(1 0 -1 1)", "terminations": ["Al, with Y at 0.09 Å and C at 0.34 Å beneath it as cut", "Al, with C at 0.34 Å beneath it as cut"]}, "method": {"name": "r²SCAN on a slab", "program": "dft"}, "notes": ["Those differ slightly, which adds to the error of any difference between the runs, and can by itself fail a check.", "The cut isn't flat, but goes round some atoms.", "The cut breaks 10.0 Al–C (1.97 to 2.10 Å) and 8.3 Y–C (2.55 Å) bonds per nm², for the two new faces together.", "The slab's two sides differ, so its energy and stress are their means, and any pair of numbers is in the order of the terminations.", "The slab is bare and stoichiometric. A learned potential (PET-OMat) chose its cut.", "The remaining notes are on the crystal's structure and ground state.", "In an intermetallic compound, boride, carbide or silicide of a transition metal, the gap in r²SCAN can be too wide as well as too narrow."], "caution": "Some of these results are doubtful; see the notes after them.", "structure": {"cell": {"a": 3.421, "c": 17.275}, "sites": [["Y", "2a", 0, 0, 0], ["Al", "2c", "1/3", "2/3", 0.25], ["Al", "4f", "1/3", "2/3", 0.6342], ["C", "2d", "1/3", "2/3", 0.75], ["C", "4f", "1/3", "2/3", 0.0935]], "relaxed_in": "r²SCAN", "starting_structure": "a calculated one from the Materials Project", "slab": {"atoms": 84, "thickness_A": 17.5, "surface_cell": {"a": 3.42, "b": 17.61, "gamma": 84.4}}}, "values": {"mean_surface_energy_J_per_m2": null, "ionisation_energy_eV": null, "electron_affinity_eV": null}, "ground_state": {"method": "r²SCAN", "program": "dft", "energy_above_hull_meV_per_atom": 0, "magnetic_order": "none"}, "notes_on_the_results": {"notes": ["As cut, the slab seems to have an electric field inside, from a polar cut or from charge that passes between its sides, and it wasn't relaxed. Another termination of this face needn't have one. Such a field tilts a slab's levels, and makes its energy depend on its thickness. So its figures are unreliable, and none is given as a value."], "on_the_method": {"known_error": "None applies, since it gives no value."}}, "run_times": {"this_property": ["The learned potential PET-OMat, first guess at the structure, which DFT may not use (14 atoms): 12 s on 4 vCPUs (AMD EPYC).", "The learned potential PET-OMat, screening and relaxations of candidate slabs, 4 runs: from 3.9 min (at most 128 atoms, 1 face) to 11 min (at most 128 atoms, 13 faces) on 16 vCPUs (AMD EPYC), summing to 25 min.", "r²SCAN single point, 5 runs: from 6 s (14 atoms, 162 k-points) to 36 s (28 atoms, 81 k-points, cell with vacuum) on 4 vCPUs (AMD EPYC), summing to 1.7 min.", "r²SCAN single point, 12 runs: from 7 s (14 atoms, 1,024 k-points) to 3.5 min (168 atoms, 32 k-points, cell with vacuum) on 16 vCPUs (AMD EPYC), summing to 14 min.", "r²SCAN relaxation in a fixed cell, 8 runs (cell with vacuum): from 13 s (28 atoms, 28 k-points, 6 steps) to 4.6 min (168 atoms, 18 k-points, 9 steps) on 16 vCPUs (AMD EPYC), summing to 12 min.", "r²SCAN single point with band energies (84 atoms, 18 k-points, bands at 23 k-points, cell with vacuum): 62 s on 16 vCPUs (AMD EPYC).", "r²SCAN single point with band energies, 2 runs (14 atoms, bands at 1 k-point): 6 s (128 k-points) and 6 s (162 k-points) on 4 vCPUs (AMD EPYC).", "HSE06 single point (14 atoms, 128 k-points): 18 s on 16 vCPUs (AMD EPYC).", "HSE06 single point, 2 runs (cell with vacuum): 4.9 min (28 atoms, 24 k-points) and 6.3 min (56 atoms, 5 k-points) on 16 vCPUs (AMD EPYC).", "HSE06 single point (112 atoms, 6 k-points, cell with vacuum): 2.6 h on 32 vCPUs (AMD EPYC).", "r²SCAN single point, 2 runs (160 k-points, cell with vacuum): 32 s (28 atoms) and 1.7 min (56 atoms) on 16 vCPUs (AMD EPYC).", "r²SCAN single point (28 atoms, 24 k-points, cell with vacuum): 29 s on 4 vCPUs (AMD EPYC).", "r²SCAN single point with band energies (56 atoms, 160 k-points, bands at 37 k-points, cell with vacuum): 2.3 min on 16 vCPUs (AMD EPYC).", "Together these used 103 vCPU-hours.", "These runs were for 5 cuts of its faces together."]}}